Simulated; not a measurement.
{"formula": "BaIn2O4", "space_group": "P2_1/c", "property": "an insulator's optical gap, which is its quasiparticle gap less the exciton's binding", "method": {"name": "G₀W₀ with the Wannier–Mott model, starting from the crystal as relaxed in r²SCAN", "program": "dft", "as_run": ["Optical gap by G₀W₀, with the Wannier–Mott model in place of the Bethe–Salpeter equation, in the DFT code, from r²SCAN's states on its structure from r²SCAN. Spin–orbit coupling, phonons and the ions' screening are left out."], "by_quantity": ["optical gap: G₀W₀ and the Wannier–Mott model, for the lowest exciton, which may be dark or indirect; with the binding by the Wannier–Mott model"], "in_general": "The lowest singlet exciton's binding energy is taken off G₀W₀'s gap from r²SCAN, which copper can make 1 eV too low. Spin–orbit coupling, phonons and the ions' screening are left out. The result missed 45 measured optical gaps above 3 eV by 0.4 eV on average, against HSE06's 0.8. It was 0.3 eV too high in d⁰ and f⁰ oxides under 5 eV, probably partly because our basis is incomplete, and averaged 0.3 too low above 5 eV. The DFT code calculates the quasiparticle levels and solves the equation. Our own scripts extrapolate both in k-points and basis, subtract the binding from the gap, and use the Wannier–Mott formula for an exciton that is too wide.", "caveats": ["No parameter was fitted to measurement, but r²SCAN is G₀W₀'s usual start here because it came nearest to measured gaps in tests, which may have included this crystal."]}, "notes": ["Optical gap by G₀W₀, with the Wannier–Mott model in place of the Bethe–Salpeter equation, in the DFT code, from r²SCAN's states on its structure from r²SCAN. Spin–orbit coupling, phonons and the ions' screening are left out."], "caution": "Some of these results are doubtful; see the notes after them.", "values": {"optical_gap_by_G₀W₀_and_the_Wannier–Mott_model_in_eV": "2.92 (with the binding by the Wannier–Mott model)", "energy_of_the_lowest_direct_exciton_by_G₀W₀_and_the_Wannier–Mott_model_in_eV": 2.92, "excess_of_the_least_direct_gap_over_the_band_gap_by_G₀W₀_before_the_exciton_in_eV": 0, "binding_energy_of_the_exciton_that_the_optical_gap_counts_in_eV": "0.17 (by the Wannier–Mott model)", "band_gap_by_G₀W₀_before_the_exciton_in_eV": 3.09, "is_found_to_have_a_dark_or_weak_lowest_exciton_with_no_bright_line_within_0.4_eV_(counted_as_no_if_its_brightness_isn't_calculated)": false}, "structure": {"cell": {"a": 10.424, "b": 5.847, "c": 14.478, "beta": 110.06}, "sites": [["Ba", "4e", 0.0799, 0.2438, 0.4384], ["Ba", "4e", 0.2461, 0.7436, 0.3092], ["In", "4e", 0.0821, 0.2433, 0.1864], ["In", "4e", 0.2729, 0.7496, 0.5701], ["In", "4e", 0.3784, 0.2457, 0.6929], ["In", "4e", 0.4445, 0.2462, 0.4462], ["O", "4e", 0.0089, 0.0175, 0.2677], ["O", "4e", 0.0914, 0.6948, 0.4463], ["O", "4e", 0.1881, 0.0419, 0.6149], ["O", "4e", 0.2155, 0.5069, 0.6543], ["O", "4e", 0.2833, 0.2025, 0.8168], ["O", "4e", 0.367, 0.5755, 0.9803], ["O", "4e", 0.419, 0.0523, 0.065], ["O", "4e", 0.4614, 0.5958, 0.1917]], "relaxed_in": "r²SCAN", "starting_structure": "a calculated one from the Materials Project"}, "notes_on_the_results": {"notes": ["Band gap by G₀W₀: 3.09 eV, direct, at Γ. Other k-points, in another valley or along a flat band, lie so near an edge in energy that whether the gap is direct is too close to tell. Taken at face value, the valence band is about as high at the zone-boundary point k = (0.5, 0, 0) as at Γ. Here k is in the reciprocal axes of the conventional cell.", "The exciton is too wide for the equation's k-meshes, so its binding there isn't settled. The Wannier–Mott model stands in, with r²SCAN's masses and an electronic permittivity of 4.36 by perturbation theory. It gives a binding energy of 0.17 eV. The exciton's brightness isn't calculated.", "Optical gap: 2.92 eV, with a numerical error of about 0.12 eV.", "Spin–orbit coupling changes r²SCAN's gap by under 0.02 eV, which isn't included."], "on_the_method": {"caveats": ["The exciton is too wide for the equation's k-meshes, so its binding there isn't settled. The Wannier–Mott model stands in, with r²SCAN's masses and an electronic permittivity of 4.36 by perturbation theory. It gives a binding energy of 0.17 eV."], "uncertainty_of_the_calculation": {"optical gap": "0.12 eV"}}}, "run_times": {"this_calculation": ["G₀W₀@r²SCAN quasiparticle energies with their ground state, 3 runs (56 atoms): from 72 s (4 k-points, 2,122 bands, 100 eV screening cutoff) to 95 s (2 k-points, 2,122 bands, 100 eV screening cutoff) on 16 vCPUs, summing to 4.0 min.", "G₀W₀@r²SCAN quasiparticle energies with their ground state, 3 runs (56 atoms): from 1.7 min (9 k-points, 2,122 bands, 100 eV screening cutoff) to 9.7 min (2 k-points, 8,194 bands, 260 eV screening cutoff) on 60 vCPUs (AMD EPYC), summing to 17 min.", "r²SCAN single point with band energies, 3 runs (56 atoms): from 11 s (12 k-points, bands at 4 k-points) to 95 s (48 k-points, bands at 53 k-points) on 16 vCPUs, summing to 2.2 min.", "r²SCAN DFPT permittivity and Born charges with their ground state (56 atoms, 36 k-points, 96-point k-mesh for the field's response in a reduced basis): 12 min on 32 vCPUs (AMD EPYC).", "BSE@r²SCAN singlet and triplet excitons with their ground state and RPA screening, 3 runs (56 atoms, 45 valence and 2 conduction bands, 666 empty bands in the screening, 50 eV screening cutoff): from 3.4 min (4 k-points) to 8.5 min (12 k-points) on 16 vCPUs, summing to 16 min.", "r²SCAN+SOC single point with band energies (56 atoms, 12 k-points, with a search for the band edges over many further k-points): 1.9 min on 16 vCPUs (Intel Xeon).", "Together these used 30 vCPU-hours."]}}